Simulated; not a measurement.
{"formula": "ZnCr2TiO6", "space_group": "R3", "property": "electronic permittivity and Born charges", "method": {"name": "HSE06 perturbation theory, with the ions held, on the structure from r²SCAN+U (U = 1 eV on Cr and 1.4 eV on Ti), in its magnetic order", "program": "dft", "known_error": "In our tests of HSE06 on 15 magnetic insulators, beside four in which it gave no value or didn't finish, the electronic permittivity was typically 6% from the measured one, and no crystal's mean error was much over 10%, except in two compounds of Eu, whose values were 20 and 51% too high."}, "notes": ["The indices and the reflectance, at normal incidence, hold well below the gap and above the vibrations, and the polarisability is by Clausius and Mossotti's relation. A single permittivity is a mean over directions, and the single index and the reflectance follow from the mean electronic permittivity. The principal indices are listed lowest first, and the birefringence is their spread.", "Tensors have x along a and y in the plane of a and b, and a Born tensor is that of the atom at its site's listed position, with a row for each direction of the field. An element's sites are numbered in the structure's order.", "The structure's stability wasn't tested in HSE06.", "The remaining notes are on the crystal's structure and ground state.", "In our tests on oxides, the gap in r²SCAN with a U missed measured ones by 0.5 eV on average, and was about as often too wide as too narrow.", "r²SCAN+U can choose the wrong magnetic order, or give one to a crystal that really has none."], "structure": {"cell": {"a": 5.045, "c": 13.645}, "sites": [["Zn", "3a", 0, 0, 0], ["Cr", "3a", 0, 0, 0.2161], ["Cr", "3a", 0, 0, 0.7173], ["Ti", "3a", 0, 0, 0.5135], ["O", "9b", -0.0013, 0.3151, 0.1249], ["O", "9b", 0.0484, 0.6854, 0.2863]], "relaxed_in": "r²SCAN+U (U = 1 eV on Cr and 1.4 eV on Ti)", "starting_structure": "a calculated one from the Alexandria database"}, "values": {"electronic_permittivity": 5.05, "refractive_index": 2.25, "principal_refractive_indices": [2.206, 2.267, 2.267], "birefringence": 0.061, "reflectance_below_the_gap": 0.147, "electronic_polarisability_Å3_per_formula_unit": 13.7, "electronic_permittivity_tensor": [[5.14, 0, 0], [0, 5.14, 0], [0, 0, 4.87]], "born_charges_e": [{"site": "Zn", "mean": 2.49, "tensor": [[2.52, 0.25, 0], [-0.25, 2.52, 0], [0, 0, 2.43]]}, {"site": "Cr1", "mean": 3.21, "tensor": [[3.49, -0.07, 0], [0.07, 3.49, 0], [0, 0, 2.65]]}, {"site": "Cr2", "mean": 3.4, "tensor": [[3.09, -0.04, 0], [0.04, 3.09, 0], [0, 0, 4.0]]}, {"site": "Ti", "mean": 5.06, "tensor": [[5.42, -0.04, 0], [0.04, 5.42, 0], [0, 0, 4.35]]}, {"site": "O1", "mean": -2.45, "tensor": [[-2.24, -0.32, -0.92], [-0.27, -2.95, -0.33], [-1.04, -0.45, -2.17]]}, {"site": "O2", "mean": -2.27, "tensor": [[-2.68, 0.33, -0.17], [0.35, -1.81, 0.51], [-0.15, 0.57, -2.31]]}]}, "ground_state": {"method": "r²SCAN+U", "program": "dft", "energy_above_hull_meV_per_atom": 70, "magnetic_order": "ferromagnetic"}, "run_times": {"this_property": ["HSE06 single point (10 atoms, 50 k-points, spin-polarised): 19 s on 16 vCPUs (Intel Xeon).", "HSE06 DFPT permittivity and Born charges with their ground state (10 atoms, 50 k-points, further k-points of its own for the field's response, spin-polarised): 1.8 min on 16 vCPUs (Intel Xeon).", "Together these used 34 vCPU-minutes."]}}